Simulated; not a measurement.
{"formula": "Tl2SeBr2Cl4", "space_group": "I4/mmm", "property": "electric field gradients and quadrupole couplings", "method": {"name": "r²SCAN+rVV10", "program": "dft", "known_error": "In our tests on 74 crystals, 83 quadrupole couplings of various elements lay typically 10% from the measured ones, and within 25% four times in five, though small ones can be far off."}, "notes": ["The gradients are for atoms at rest. Vzz is the tensor's principal value of largest size. A coupling is the size of eQVzz/h, for the isotope's tabulated quadrupole moment Q (Stone, IAEA, INDC(NDS)-0833, 2021).", "Spin–orbit coupling is left out, which can move the gradients at and beside Tl. In our tests it moved some heavy elements' by next to nothing, and Bi's in Bi₂Se₃ by over half.", "We haven't compared a gradient at Tl with measurement, so the known error doesn't cover it.", "The remaining notes are on the crystal's structure and ground state.", "Without spin–orbit coupling, the gap in r²SCAN+rVV10 of a halide of Tl or Pb is typically about 10% too narrow."], "values": {"sites": {"Tl": {"Vzz_1e21_V_per_m2": 3.08, "asymmetry": 0.0}, "Se": {"Vzz_1e21_V_per_m2": -7.3, "asymmetry": 0.0}, "Br": {"Vzz_1e21_V_per_m2": 42.5, "asymmetry": 0.0, "isotope": "79Br", "quadrupole_coupling_size_MHz": 317, "highest_NQR_line_MHz": 159}, "Cl": {"Vzz_1e21_V_per_m2": 20.2, "asymmetry": 0.0, "Vzz_axis": "at right angles to c (towards a neighbouring Se)", "isotope": "35Cl", "quadrupole_coupling_size_MHz": 40.0, "highest_NQR_line_MHz": 20.0}}}, "structure": {"cell": {"a": 6.994, "c": 10.09}, "sites": [["Tl", "4d", 0, 0.5, 0.25], ["Se", "2a", 0, 0, 0], ["Br", "4e", 0, 0, 0.2547], ["Cl", "8h", 0.2435, 0.2435, 0]], "relaxed_in": "r²SCAN+rVV10", "starting_structure": "a calculated one from the Alexandria database"}, "ground_state": {"method": "r²SCAN+rVV10", "program": "dft", "energy_above_hull_meV_per_atom": 3, "magnetic_order": "none"}, "notes_on_the_results": {"notes": ["Among the atoms of Cl, Vzz lies along 2 different directions.", "By Löwdin's projections, Cl's p orbital along the axis of Vzz holds 1.54 electrons, and the two across it 1.90 each on average. These counts move charge from anions to cations, so they compare only between sites with like neighbours, and to about 0.03 electron. In our tests such counts followed large changes of a gradient, but not always those of about 10%."]}, "run_times": {"this_property": ["r²SCAN+rVV10 single point with electric field gradients (9 atoms, 200 k-points): 21 s on 4 vCPUs (Intel Xeon).", "r²SCAN+rVV10 single point (9 atoms, 200 k-points): 32 s on 4 vCPUs (Intel Xeon).", "Together these used 3.5 vCPU-minutes."]}}